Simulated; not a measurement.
{"formula": "Mn4Pd4Pt5", "space_group": "I4/m", "property": "altermagnetism and spin splitting", "method": {"name": "r²SCAN", "program": "dft", "known_error": "Its classing of a given order agreed with a second analysis for all 137 antiferromagnets in our tests, so it is as sure as the calculated order and structure."}, "notes": ["In the calculated order, spins are opposed in all of the Mn–Mn pairs at 2.87 Å and in none at 3.84 Å. The real crystal's pattern can be another.", "The values leave out spin–orbit coupling.", "The remaining notes are on the crystal's structure and ground state.", "r²SCAN can give a metal moments that are too large, or that the real one lacks, and can choose the wrong order."], "structure": {"cell": {"a": 9.952, "c": 3.912}, "sites": [["Mn", "8h", 0.1461, 0.2306, 0], ["Pd", "8h", 0.0828, 0.6161, 0], ["Pt", "2a", 0, 0, 0], ["Pt", "8h", 0.3063, 0.4508, 0]], "relaxed_in": "r²SCAN", "starting_structure": "a calculated one from the Alexandria database"}, "values": {"is_altermagnet": false, "largest_spin_moment_within_a_sphere_μB": 4.09, "best_other_order_less_best_altermagnet_meV_per_magnetic_atom": -30}, "ground_state": {"method": "r²SCAN", "program": "dft", "energy_above_hull_meV_per_atom": 19, "magnetic_order": "antiferromagnetic"}, "notes_on_the_results": {"notes": ["It isn't an altermagnet, since a translation takes one spin's atoms to the other's, which makes the two spins' bands the same at every k-point. Of the orders that were searched, the best altermagnet lies 30 meV per Mn higher. That compares the best order of each sort on the structure and k-points of the search's rougher runs, and so leaves out what each gains by relaxing."]}}